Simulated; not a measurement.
{"formula": "ScRh2Al", "space_group": "Fm-3m", "property": "surface energy and work function", "of": {"face": "(1 1 1)", "termination": "half a plane of Sc, with Rh at 0.89 Å beneath it as cut"}, "method": {"name": "r²SCAN on a slab", "program": "dft", "known_error": "In our r²SCAN tests, work functions were 0.2 eV too low on average and up to 0.7 (37 faces of 16 crystals), and five elements' mean surface energies within 21% of measurement; compounds' are untested."}, "notes": ["The surface stress is rough: in our test on one face of a metal, it went from 0.8 to 1.9 N/m with the mesh and the thickness.", "The cut leaves half of one plane on each side, and a face that ends in a whole plane can have very different values.", "The cut breaks 24.2 Sc–Rh (2.68 Å), 18.1 Rh–Rh (3.09 Å), 18.1 Sc–Al (3.09 Å) and 12.1 Rh–Al (2.68 Å) bonds per nm², for the two new faces together.", "The slab is bare and stoichiometric. A learned potential (PET-OMat) chose its cut and starting positions, from which r²SCAN relaxed it. A reconstruction may have been missed, and no other thickness was tried."], "structure": {"cell": {"a": 6.184}, "sites": [["Sc", "4a", 0, 0, 0], ["Rh", "8c", 0.25, 0.25, 0.25], ["Al", "4b", 0.5, 0.5, 0.5]], "relaxed_in": "r²SCAN", "starting_structure": "a calculated one from the Open Quantum Materials Database", "slab": {"atoms": 32, "thickness_A": 14.3, "surface_cell": {"a": 4.37, "b": 7.57, "gamma": 90.0}}}, "values": {"surface_energy_J_per_m2": 2.31, "work_function_eV": 3.02, "tensile_surface_stress_averaged_over_directions_N_per_m": 2.5, "outer_atoms_move_out_from_slab_middle_A": {"Sc": -0.13}}, "ground_state": {"method": "r²SCAN", "program": "dft", "energy_above_hull_meV_per_atom": 0, "magnetic_order": "none"}, "notes_on_the_results": {"notes": ["Another cut of this face gives 2.32 J/m², as the mean of its two sides."]}, "run_times": {"this_property": ["The learned potential PET-OMat, first guess at the structure, which DFT may not use (4 atoms): 19 s on 4 vCPUs (AMD EPYC).", "The learned potential PET-OMat, screening and relaxations of candidate slabs, 3 runs (at most 112 atoms): from 20 s (1 face) to 53 s (8 faces) on 16 vCPUs, summing to 1.7 min.", "r²SCAN relaxation in a fixed cell, 5 runs (cell with vacuum): from 19 s (28 atoms, 54 k-points, 4 steps) to 64 s (32 atoms, 45 k-points, 6 steps) on 16 vCPUs, summing to 2.7 min.", "r²SCAN single point, 5 runs: from 17 s (28 atoms, 117 k-points, cell with vacuum) to 92 s (32 atoms, 104 k-points, cell with vacuum) on 16 vCPUs, summing to 3.1 min.", "r²SCAN single point, 5 runs: from 61 s (4 atoms, 3,211 k-points) to 1.9 min (4 atoms, 3,510 k-points) on 4 vCPUs (Intel Xeon), summing to 7.1 min.", "Together these used 2.5 vCPU-hours.", "These runs were for 5 cuts of its faces together."]}}